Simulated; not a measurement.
{"material": "amorphous SiO₂/largely crystalline HfO₂ with an oxide layer of 75% V and 25% Ge", "family": "dipole layers between amorphous silica and largely crystalline hafnia", "design": {"dopant": "Ge", "codopant": "V", "share": 75}, "added_cations_1e14_per_cm2": {"Ge": 1.81, "V": 5.44}, "method": "Learned potentials made this structure. NEP89 quenched the two films, and PET-MAD relaxed them, and then, with every mass set to 25 u, melted the middle of the stack at 5000 K, held it at 3200 K for 4.5 ps, cooled it to 1400 K in 9 ps and then to 100 K, and relaxed it. r²SCAN at 500 eV (PAW, Γ point, dipole correction) then relaxed it for up to 12 steps, towards 0.12 eV/Å. Atoms tagged 0 stayed where the potentials put them, and those tagged 2 moved as one body. The undoped stacks' and crystalline oxides' values were calculated beforehand in the DFT code, with the same PAW files. A threshold shift is the vacuum step of a blank, which is the same stack with a layer of HfO₂, less this stack's.", "check_against_measurements": "This method missed its check: for six elements, differences between mean shifts were 0.32 V off, where 0.25 was allowed and predicting no change gives 0.44. That supports a large change's direction, and not its size. The other quantities are unchecked. No measured shift was compared for Ge. No measured shift was compared for V.", "limits": "There is no silicon channel, gate metal or fixed charge, and the layer was put at the interface by hand. The potentials have no explicit long-range electrostatics. PET-MAD's energies favour large dipoles more than r²SCAN's do, so it probably exaggerates differences between layers. The slab's free faces can set its gap. The melt's height is fixed by an assumed volume for each oxide, which the added thickness mostly repeats.", "note": "This is one small glass. Its step scatters from glass to glass by 0.6 to 1.2 V, depending on the layer, so only the mean of many is a prediction. A state's shares are as the DFT code divides it among the atoms, and another division would give other shares.", "zero_of_the_shifts": "The blank only adds HfO₂ to HfO₂, which should shift nothing, yet its vacuum step lies 0.26 ± 0.05 V from that of the stack with no layer, for an unknown cause. So the zero of these shifts is unsure by about that much, and those from the blank were mostly more negative than the measured ones.", "threshold_shift_of_all_cells_V": {"mean": -0.283, "standard_error": 0.065, "cells": 126, "mean_from_the_stack_with_no_layer": -0.012}, "r2SCAN": {"vacuum_step_hafnia_less_silica_eV": -1.38, "slab_gap_eV": 2.446, "highest_filled_state_shares": {"Si": 0.0, "O": 0.95, "Hf": 0.03, "V": 0.02, "Ge": 0.0}, "lowest_empty_state_shares": {"Si": 0.0, "O": 0.25, "Hf": 0.02, "V": 0.73, "Ge": 0.0}, "threshold_shift_V": -0.148, "largest_force_left_eV_per_angstrom": 0.174, "dopants": {"Ge": {"effective_coordination_number": 4.39, "oxygen_bond_angstrom": 1.797, "share_of_its_oxygens_on_Si": 0.22, "share_of_its_oxygens_on_Hf": 0.67}, "V": {"effective_coordination_number": 3.75, "oxygen_bond_angstrom": 1.726, "share_of_its_oxygens_on_Si": 0.11, "share_of_its_oxygens_on_Hf": 0.37}}, "Si_O_Si_bridges": 46, "oxygens_on_one_Si": 4, "O_O_bonds": 0}, "structure_from_the_learned_potentials": {"cell_angstrom": [10.5, 10.5, 30.0], "elements": "Si O O O O O O O O O Si O Si O O Si Si Si O O O O Si O O O O O Si O O Si O O O Si Si O O O O O O O O Si O Si O O Si Si Si O Si Si Si Si O O Si O O Si O O O Si O O Si O O O Hf Hf Hf O O Hf Hf O O O O Hf O O O Hf O O Hf O O O Hf O O Hf Hf Hf O Hf O O O O Hf O Hf O O O Hf Hf O O O O Hf O Hf O Hf O O O O Hf O O O O O O O Hf O O O O Hf Hf O O O V V O O O O V Ge O Ge V V O O O O O V O O O O O O", "tags": "101111111000101100001001001001001111110001001000101111111000110011000111211211111111222211121212121221211221222221112122212122121222112111211222111111111111111111111111111", "positions_angstrom": [[7.797, 4.158, 13.289], [1.604, 3.578, 8.763], [8.867, 1.664, 9.889], [0.161, 3.199, 10.963], [7.872, 5.498, 12.37], [8.166, 9.726, 10.039], [7.144, 10.424, 12.606], [5.302, 4.222, 10.324], [5.653, 9.493, 10.709], [5.848, 6.997, 9.125], [1.526, 3.075, 7.229], [8.261, 9.441, 5.498], [9.401, 2.236, 11.325], [1.726, 1.472, 7.164], [9.997, 6.927, 11.987], [0.859, 7.779, 11.848], [8.939, 3.014, 6.144], [4.393, 4.19, 7.171], [9.164, 0.213, 7.621], [5.529, 4.785, 6.113], [4.708, 1.386, 10.07], [5.599, 0.946, 6.327], [9.341, 0.075, 6.004], [0.683, 9.221, 12.568], [7.541, 5.536, 7.683], [2.897, 3.779, 6.566], [5.021, 2.547, 12.24], [0.413, 10.182, 5.742], [8.28, 0.438, 8.942], [2.13, 7.051, 12.571], [4.138, 5.215, 8.404], [7.196, 8.347, 6.13], [1.813, 5.166, 10.979], [7.54, 8.013, 11.919], [0.901, 0.179, 10.37], [0.835, 0.237, 12.022], [1.655, 9.432, 9.624], [6.278, 3.963, 13.845], [1.435, 9.415, 7.982], [3.192, 10.084, 6.094], [8.231, 4.339, 5.441], [9.974, 1.061, 12.296], [5.116, 2.912, 7.867], [6.744, 0.899, 8.657], [8.351, 6.61, 9.905], [7.1, 5.345, 6.123], [7.702, 2.66, 7.168], [7.386, 6.855, 8.626], [3.133, 9.603, 10.275], [7.171, 6.848, 5.443], [1.565, 3.698, 10.365], [4.907, 5.731, 9.712], [4.508, 2.816, 10.756], [8.299, 2.999, 12.245], [4.533, 10.303, 9.9], [8.463, 6.734, 11.537], [7.146, 9.439, 11.289], [1.708, 10.411, 6.725], [7.702, 8.119, 7.66], [9.097, 1.572, 5.353], [4.755, 3.614, 13.421], [3.793, 4.863, 12.919], [4.488, 10.1, 8.323], [6.295, 1.896, 7.465], [1.09, 8.045, 10.243], [2.142, 0.932, 12.707], [5.653, 8.899, 6.148], [4.717, 10.113, 6.714], [10.487, 3.394, 6.655], [2.9, 2.929, 10.814], [2.977, 5.843, 11.902], [4.059, 6.467, 10.857], [4.6, 6.052, 24.647], [8.906, 6.145, 20.546], [2.282, 4.17, 20.518], [6.039, 9.555, 23.12], [7.857, 0.84, 20.536], [9.466, 0.873, 19.097], [6.268, 4.216, 19.018], [4.822, 9.124, 19.472], [7.683, 7.823, 20.472], [7.213, 5.02, 16.677], [3.492, 2.518, 20.846], [0.872, 4.507, 19.134], [2.159, 6.054, 24.596], [0.789, 2.554, 23.115], [9.851, 9.553, 24.647], [4.924, 0.804, 22.829], [3.807, 7.201, 19.754], [10.128, 2.789, 19.136], [1.667, 0.103, 18.684], [10.173, 7.804, 22.832], [10.385, 9.527, 19.222], [4.926, 7.802, 22.834], [3.918, 2.737, 14.496], [10.175, 4.304, 22.831], [10.101, 6.127, 18.84], [2.159, 2.554, 24.588], [1.03, 7.727, 19.311], [8.705, 4.302, 24.224], [6.042, 2.553, 23.125], [4.983, 2.612, 19.462], [9.851, 6.053, 24.647], [5.186, 5.951, 18.889], [4.386, 9.413, 17.57], [4.925, 4.302, 22.833], [2.2, 0.801, 22.633], [6.289, 7.744, 19.027], [0.79, 6.054, 23.121], [2.159, 9.557, 24.594], [3.452, 4.301, 24.221], [7.41, 2.556, 24.603], [7.453, 4.299, 22.64], [1.801, 4.824, 16.322], [7.623, 4.384, 20.505], [3.234, 0.513, 17.349], [7.452, 0.809, 22.64], [6.275, 2.58, 21.032], [7.452, 7.803, 22.639], [4.6, 9.552, 24.644], [3.453, 0.802, 24.219], [6.263, 9.599, 20.922], [6.039, 6.052, 23.123], [5.004, 1.919, 17.277], [3.454, 7.802, 24.222], [7.409, 9.557, 24.594], [3.244, 9.271, 20.781], [2.202, 4.305, 22.635], [10.184, 9.333, 17.029], [8.704, 7.803, 24.223], [9.853, 2.552, 24.644], [10.173, 0.803, 22.829], [1.592, 6.076, 21.092], [8.798, 2.678, 20.723], [4.6, 2.551, 24.647], [0.864, 9.77, 21.025], [6.298, 6.023, 20.941], [2.404, 0.694, 20.55], [7.41, 6.054, 24.596], [4.133, 0.673, 19.396], [9.694, 5.812, 16.887], [2.202, 7.803, 22.638], [0.79, 9.554, 23.119], [8.705, 0.803, 24.223], [8.797, 9.519, 20.656], [2.884, 0.346, 15.429], [10.176, 3.109, 17.048], [6.658, 1.36, 17.108], [1.346, 3.308, 16.429], [6.605, 0.917, 15.263], [6.663, 1.207, 18.954], [7.685, 2.582, 16.933], [1.008, 2.445, 20.754], [5.91, 7.299, 15.78], [2.293, 7.69, 20.637], [8.855, 4.36, 18.814], [2.579, 1.595, 14.27], [8.583, 8.927, 16.749], [6.972, 10.054, 14.333], [5.864, 6.381, 14.514], [8.726, 4.229, 14.651], [8.446, 9.475, 14.953], [8.966, 7.961, 18.667], [4.911, 6.543, 17.0], [8.677, 4.462, 16.443], [1.238, 2.571, 14.816], [7.567, 10.12, 17.314], [3.815, 4.463, 19.279], [2.337, 2.428, 17.564], [5.789, 8.937, 14.828], [7.579, 7.503, 16.322]]}, "structure_after_r2SCAN": {"cell_angstrom": [10.5, 10.5, 30.0], "elements": "Si O O O O O O O O O Si O Si O O Si Si Si O O O O Si O O O O O Si O O Si O O O Si Si O O O O O O O O Si O Si O O Si Si Si O Si Si Si Si O O Si O O Si O O O Si O O Si O O O Hf Hf Hf O O Hf Hf O O O O Hf O O O Hf O O Hf O O O Hf O O Hf Hf Hf O Hf O O O O Hf O Hf O O O Hf Hf O O O O Hf O Hf O Hf O O O O Hf O O O O O O O Hf O O O O Hf Hf O O O V V O O O O V Ge O Ge V V O O O O O V O O O O O O", "tags": "101111111000101100001001001001001111110001001000101111111000110011000111211211111111222211121212121221211221222221112122212122121222112111211222111111111111111111111111111", "positions_angstrom": [[7.737, 4.304, 13.205], [1.604, 3.578, 8.763], [8.818, 1.704, 9.88], [0.157, 3.195, 10.958], [7.769, 5.591, 12.236], [8.161, 9.726, 10.015], [7.045, 10.654, 12.408], [5.322, 4.249, 10.319], [5.609, 9.456, 10.661], [5.848, 6.997, 9.125], [1.526, 3.075, 7.229], [8.261, 9.441, 5.498], [9.348, 2.29, 11.307], [1.726, 1.472, 7.164], [9.964, 6.99, 12.012], [0.831, 7.831, 11.851], [8.939, 3.014, 6.144], [4.393, 4.19, 7.171], [9.164, 0.213, 7.621], [5.529, 4.785, 6.113], [4.709, 1.401, 10.085], [5.599, 0.946, 6.327], [9.341, 0.075, 6.004], [0.67, 9.286, 12.55], [7.541, 5.536, 7.683], [2.897, 3.779, 6.566], [5.039, 2.603, 12.235], [0.413, 10.182, 5.742], [8.28, 0.438, 8.942], [2.102, 7.097, 12.556], [4.138, 5.215, 8.404], [7.196, 8.347, 6.13], [1.766, 5.199, 10.956], [7.555, 8.136, 11.941], [0.795, 0.188, 10.317], [0.737, 0.289, 11.963], [1.613, 9.458, 9.616], [6.231, 4.114, 13.812], [1.435, 9.415, 7.982], [3.192, 10.084, 6.094], [8.231, 4.339, 5.441], [9.866, 1.081, 12.265], [5.116, 2.912, 7.867], [6.744, 0.899, 8.657], [8.375, 6.7, 9.889], [7.1, 5.345, 6.123], [7.702, 2.66, 7.168], [7.386, 6.855, 8.626], [3.075, 9.69, 10.28], [7.171, 6.848, 5.443], [1.554, 3.717, 10.361], [4.901, 5.745, 9.705], [4.521, 2.846, 10.746], [8.279, 3.099, 12.238], [4.502, 10.323, 9.893], [8.44, 6.848, 11.515], [7.102, 9.507, 11.242], [1.708, 10.411, 6.725], [7.702, 8.119, 7.66], [9.097, 1.572, 5.353], [4.724, 3.695, 13.38], [3.756, 4.924, 12.875], [4.488, 10.1, 8.323], [6.295, 1.896, 7.465], [1.07, 8.067, 10.245], [2.011, 1.094, 12.582], [5.653, 8.899, 6.148], [4.717, 10.113, 6.714], [10.487, 3.394, 6.655], [2.918, 2.992, 10.81], [2.931, 5.894, 11.864], [4.013, 6.494, 10.809], [4.439, 6.741, 24.36], [8.745, 6.775, 20.233], [2.124, 4.853, 20.237], [5.878, 10.244, 22.833], [7.703, 1.501, 20.253], [9.295, 1.539, 18.837], [6.12, 4.899, 18.694], [4.673, 9.806, 19.198], [7.53, 8.49, 20.185], [7.093, 5.779, 16.242], [3.331, 3.209, 20.554], [0.707, 5.177, 18.86], [1.997, 6.743, 24.308], [0.627, 3.243, 22.828], [9.69, 10.243, 24.359], [4.763, 1.494, 22.542], [3.65, 7.877, 19.473], [9.988, 3.427, 18.854], [1.48, 0.878, 18.438], [10.012, 8.493, 22.545], [10.24, 10.212, 18.954], [4.764, 8.492, 22.546], [3.824, 2.821, 14.412], [10.013, 4.994, 22.544], [9.96, 6.781, 18.56], [1.997, 3.243, 24.301], [0.881, 8.406, 19.025], [8.543, 4.991, 23.937], [5.88, 3.243, 22.838], [4.828, 3.283, 19.16], [9.69, 6.742, 24.359], [5.029, 6.622, 18.639], [4.187, 10.077, 17.334], [4.763, 4.992, 22.545], [2.039, 1.49, 22.346], [6.143, 8.417, 18.739], [0.628, 6.744, 22.833], [1.997, 10.246, 24.306], [3.291, 4.99, 23.934], [7.248, 3.246, 24.315], [7.291, 4.988, 22.352], [1.59, 5.454, 15.938], [7.455, 5.033, 20.204], [3.057, 1.172, 17.104], [7.291, 1.498, 22.353], [6.108, 3.289, 20.739], [7.29, 8.492, 22.352], [4.438, 10.242, 24.357], [3.291, 1.491, 23.931], [6.122, 10.27, 20.648], [5.877, 6.742, 22.835], [4.853, 2.533, 17.029], [3.292, 8.491, 23.935], [7.248, 10.246, 24.306], [3.071, 9.948, 20.478], [2.041, 4.994, 22.347], [10.084, 9.999, 16.804], [8.542, 8.492, 23.936], [9.691, 3.241, 24.357], [10.012, 1.492, 22.541], [1.42, 6.759, 20.799], [8.642, 3.365, 20.429], [4.438, 3.24, 24.36], [0.708, 10.456, 20.749], [6.133, 6.693, 20.645], [2.258, 1.388, 20.287], [7.248, 6.744, 24.308], [3.983, 1.347, 19.164], [9.601, 6.325, 16.594], [2.04, 8.492, 22.351], [0.628, 10.243, 22.832], [8.543, 1.492, 23.936], [8.645, 10.174, 20.371], [2.338, 0.748, 15.347], [10.105, 3.667, 16.79], [6.497, 1.942, 16.819], [1.225, 3.918, 16.05], [6.33, 1.395, 15.072], [6.497, 1.854, 18.702], [7.519, 3.193, 16.655], [0.851, 3.133, 20.478], [6.132, 7.449, 15.51], [2.135, 8.373, 20.353], [8.68, 4.991, 18.456], [2.323, 1.919, 14.083], [8.49, 9.548, 16.55], [6.866, 10.508, 14.164], [5.844, 6.713, 14.15], [8.683, 4.556, 14.536], [8.4, 10.206, 14.743], [8.829, 8.599, 18.398], [4.911, 7.085, 16.683], [8.542, 5.01, 16.268], [1.159, 3.181, 14.417], [7.401, 10.72, 17.097], [3.66, 5.148, 19.015], [2.275, 3.143, 17.192], [5.935, 9.211, 14.686], [7.832, 8.072, 15.93]]}, "run_times": ["melt and quench of 2 cells with the learned potential PET-MAD, 64 runs (171 atoms): 2,425 to 5,981 s each on 4 vCPUs (AMD EPYC, Intel Xeon).", "r²SCAN relaxation, 128 runs (171 atoms): 120 to 1,253 s each on 16 vCPUs (AMD EPYC, Intel Xeon).", "HSE06 single point, 4 runs (171 atoms): 640 to 1,909 s each on 16 vCPUs (AMD EPYC, Intel Xeon)."]}